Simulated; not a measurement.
{"material": "amorphous Si₅₉Mg₄₁ oxide", "nominal_atomic_percent": {"Mg": 15.83, "O": 61.39, "Si": 22.78}, "how_its_cells_were_made": "The learned potential PET-MAD-S 1.6 cooled 6 melts of about 101 atoms (starting temperature 3700 to 4000 K) at 80 to 88 K/ps, with its pressure corrected to DFT's, to 45% of their starting temperature, and then to 300 K in a few ps. VASP, in r²SCAN+rVV10 without spin, then relaxed each glass's atoms and volume at 0 K. Springs kept the hot anions from pairing. So fast a quench leaves more disorder than a real glass has, and the composition may really crystallise or unmix.", "cell": "Number 6 of 6. One cell's values scatter about the glass's.", "atoms_in_the_cell": {"Mg": 16, "O": 62, "Si": 23}, "structure": {"method": "A learned potential's quench, last relaxed in r²SCAN+rVV10 by our DFT code.", "cubic_cell_side_angstrom": 10.731, "positions_angstrom": {"Mg": [[2.64, 9.91, 6.49], [10.72, 0.85, 4.25], [8.89, 9.11, 4.7], [2.76, 1.7, 4.91], [2.47, 8.07, 1.46], [8.36, 6.88, 2.86], [6.7, 4.52, 1.15], [4.8, 4.81, 7.83], [5.19, 7.43, 10.55], [0.86, 7.02, 7.2], [9.39, 8.7, 8.74], [9.82, 4.62, 7.89], [9.86, 9.31, 1.75], [3.73, 10.07, 3.58], [1.97, 4.05, 7.79], [6.94, 2.93, 9.03]], "O": [[8.1, 9.02, 2.75], [1.78, 1.39, 9.4], [9.98, 7.32, 1.82], [0.34, 3.45, 8.83], [8.54, 1.34, 0.8], [7.04, 0.83, 9.6], [3.38, 4.99, 6.55], [3.57, 5.28, 10.55], [3.57, 2.85, 0.9], [5.49, 4.93, 2.71], [1.56, 9.43, 0.33], [4.19, 3.6, 4.52], [6.22, 3.62, 7.31], [6.96, 6.26, 0.28], [5.59, 9.28, 10.14], [1.63, 8.26, 5.86], [5.09, 0.74, 0.77], [7.68, 7.48, 8.87], [0.97, 2.57, 4.78], [5.28, 6.55, 8.63], [10.6, 9.0, 3.88], [6.93, 6.62, 6.57], [8.32, 2.21, 6.85], [3.03, 7.75, 9.86], [0.64, 8.42, 8.69], [10.2, 4.73, 4.06], [3.59, 3.46, 8.84], [9.07, 0.32, 5.16], [1.74, 10.59, 4.79], [9.62, 6.43, 10.15], [9.05, 9.69, 10.48], [8.49, 4.66, 6.23], [1.98, 4.96, 4.27], [10.49, 0.35, 2.34], [8.75, 7.08, 4.77], [5.71, 3.68, 10.39], [0.58, 4.64, 6.46], [4.34, 10.03, 5.49], [1.71, 5.83, 8.61], [4.23, 7.09, 1.64], [5.71, 2.5, 2.51], [9.71, 1.26, 9.25], [6.6, 0.48, 6.36], [4.19, 6.33, 4.34], [0.27, 2.25, 0.54], [8.13, 4.92, 2.45], [9.57, 2.66, 2.75], [8.12, 4.66, 9.14], [3.52, 1.21, 3.03], [6.79, 9.15, 4.89], [8.7, 10.13, 7.56], [5.34, 9.67, 2.69], [2.69, 9.97, 8.49], [10.45, 4.75, 1.38], [2.85, 1.28, 6.93], [6.37, 7.27, 3.15], [9.62, 6.69, 7.25], [1.37, 6.5, 0.49], [6.82, 3.4, 4.71], [2.44, 8.62, 3.28], [5.82, 8.86, 7.33], [4.55, 0.89, 9.03]], "Si": [[1.87, 8.99, 9.56], [5.54, 0.11, 10.09], [1.35, 8.98, 4.42], [5.59, 3.58, 3.69], [9.94, 1.61, 1.58], [6.36, 7.44, 7.85], [4.08, 3.72, 10.36], [4.96, 6.49, 2.92], [8.03, 6.14, 9.81], [5.83, 9.83, 6.03], [9.57, 4.27, 2.66], [0.7, 4.16, 4.93], [0.34, 2.1, 9.66], [2.4, 6.24, 9.96], [3.42, 5.04, 4.97], [10.51, 6.25, 0.78], [8.59, 0.46, 10.15], [4.4, 1.75, 1.8], [8.26, 0.55, 6.54], [8.49, 6.33, 6.13], [6.58, 8.93, 3.25], [7.39, 3.44, 6.24], [3.02, 0.91, 8.48]]}}, "density": {"method": "The volume that VASP's r²SCAN+rVV10 gave after the learned potential's quench.", "known_error": "It was 4% from the measured density (root mean square) in 45 oxide glasses and dense films.", "g_per_cm3": 2.72}, "thermal_conductivity": {"method": "Calculated by the harmonic theory of Allen and Feldman, in r²SCAN+rVV10 without spin, by our plane-wave PAW DFT code. That relaxed the cell's atoms again at its volume, to 0.003 eV/Å, and found its force constants by perturbation theory, at 500 eV and Γ. They were interpolated to 4×4×4 wavevectors, with the long-ranged forces of the Born charges. A mode's diffusivity sums its couplings to the others by the heat flux, and we gave that sum's delta function a Gaussian's standard deviation of 1.4 meV, which is four spacings of the lower half of the modes. The modes have Bose–Einstein statistics, and the structure is frozen at every temperature. Anharmonicity, the long free paths of sound waves, any electrons' heat and a film's interfaces are left out.", "known_error": "It usually reads low, and it failed its check on films. For about 55 bulk oxide glasses at room temperature, it gave a median 0.8 of the measured value, and 0.65 to 1.1 for eight in ten. About a quarter of those were measured as diffusivities, which we multiplied by our own heat capacities. For 19 oxide and nitride films the median was 0.8 too, but that range was 0.5 to 1.6, and it predicted the changes between one laboratory's films no better than assuming none. In–Zn and In–Ga–Zn oxides read 0.45 to 0.75, and no oxide of Hf or Zr could be checked. Other temperatures are nearly unchecked, and the cold values can be much lower still, as Si₃N₄'s was at 100 K.", "at_300_k_w_per_m_k": 1.11, "along_x_y_and_z_at_300_k_w_per_m_k": [1.11, 1.06, 1.14], "by_temperature_w_per_m_k": {"100 K": 0.522, "150 K": 0.754, "200 K": 0.914, "250 K": 1.03, "300 K": 1.11, "400 K": 1.21, "500 K": 1.28, "600 K": 1.32}}, "dielectric_response": {"method": "Perturbation theory in r²SCAN+rVV10 by our DFT code, on a shifted 2×2×2 mesh, with the ions' part from the harmonic modes at Γ. One soft mode can dominate that part in a cell.", "known_error": "These weren't themselves checked against measurements. In 356 oxide cells both constants were a median 2% above those of a method in VASP, whose static constant erred by about 25% against measured oxides. That one was 1.6 to 1.8 times too high for five of nine films with much La or Zr, and only 0.4 to 0.6 of the four highest measured constants, those of Nb₂O₅, SrTa₂O₆, LaLuO₃ and a bismuth borate.", "electronic_dielectric_constant": 2.51, "static_dielectric_constant": 6.54, "mean_born_charges_e": {"Mg": 2.06, "O": -1.68, "Si": 3.1}}, "run_times": ["r²SCAN+rVV10 relaxation, perturbation theory with a field and Allen–Feldman sums in our DFT code (101 atoms): 425 s on 16 vCPUs (AMD EPYC)."]}